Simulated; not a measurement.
{"formula": "La2Ir2Ga3", "space_group": "C2/m", "property": "Bader charges", "method": {"name": "r²SCAN, with Bader's analysis of the density", "program": "our DFT code", "known_error": "In our tests on over 100 crystals, our DFT code's and VASP's mean charges of an element differed by 0.01 e in the median, and by about 0.3 e at most, in perchlorates, where our DFT code's match a calculation with all the electrons."}, "notes": ["Sites are numbered by element in the order of the structure's list, and are given only where an element's atoms differ by 0.05 e or more.", "A Bader charge is not an oxidation state: in a salt it's usually smaller, and in an alloy it also counts how the atoms share the space.", "Our own script averages the atoms' charges, and gives any maximum of the density on a bond between two like atoms of a non-metal or metalloid to those atoms.", "Electrons between the atoms, as in an electride, count as an atom's unless the density has a maximum there.", "The values leave out spin–orbit coupling."], "values": {"mean_charges_e": {"La": 1.43, "Ir": -1.51, "Ga": 0.05}, "charges_of_unlike_sites_e": {"Ga1": 0.19, "Ga2": -0.02}, "mean_basin_volumes_Å3": {"La": 22.2, "Ir": 24.4, "Ga": 17.2}}, "structure": {"cell": {"a": 10.711, "b": 4.149, "c": 7.318, "beta": 117.15}, "sites": [["La", "4i", 0.3581, 0, 0.2363], ["Ir", "4i", 0.3666, 0, 0.7973], ["Ga", "2a", 0, 0, 0], ["Ga", "4i", 0.1469, 0, 0.4372]], "relaxed_in": "r²SCAN", "starting_structure": "a calculated one from the Alexandria database"}, "ground_state": {"method": "r²SCAN", "program": "our DFT code", "energy_above_hull_meV_per_atom": 50, "magnetic_order": "none"}, "run_times": {"this_property": ["Our DFT code, r²SCAN single point with Bader charges (7 atoms, 672 k-points): 15 s on 16 vCPUs (AMD EPYC)."]}}